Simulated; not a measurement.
{"material": "amorphous As₃₁Se₆₉", "family": "infrared chalcogenide glasses", "design": {"base": "Se", "second": "As", "second_percent": 31, "third": null, "third_percent": 0, "fourth": null, "fourth_percent": 0}, "nominal_atomic_percent": {"As": 31.0, "Se": 69.0}, "method": "A learned potential (a NEP) cooled 6 melts of about 100 atoms (starting temperature 1200 K) at 0.7 K/ps, under 0.3 GPa, and another, PET-MAD, annealed them. r²SCAN+rVV10 then relaxed each glass's atoms and volume at 0 K. The melts were cooled under a load, which was chosen to bring six trial glasses near their measured densities. So fast a quench leaves more disorder than a real glass has, and the composition may really crystallise or unmix. VASP then calculated the cells in r²SCAN+rVV10 at one k-point, without spin. A cell counts as relaxed if no force is over 0.15 eV/Å. A learned potential proposes how the ions follow a strain or a field, and directions in which it slides are pinned. That can leave one cell's modulus a fifth too high. The moduli are Voigt's averages, an upper bound. Neighbours are counted within 0.4 Å of the sum of their covalent radii but not across four-membered rings, and their means are over the atoms. The mean bond length averages each kind of bond's median. The formation energy is from the elements' crystals and molecules, whose runs had their own cutoff and k-meshes, with no correction. The electrons' responses are plain r²SCAN's. The spectrum is of independent electrons on a finer mesh, with the empty bands raised by HSE06's shift. Tauc's line is fitted where α is 100,000 to 400,000 per cm. The index is at 1550 nm, from that spectrum alone. The index leaves out the defects' absorption, below the Tauc gap or under 0.25 eV in r²SCAN. A nearly gapless cell's index can be a fifth from the others'.", "check_against_measurements": {"summary": "Against measurements on chalcogenide films and glasses, this method's mean error, and its root-mean-square error in a change, were: density 3% low and 4% (32 cases, and 1 with no value); Young's modulus 14% low and 20% (32 cases); index 7% high and 11% (18 cases); dielectric constant κ 4% high and 24% (8 cases, and 2 with no value); Tauc gap 22% low and 29% (27 cases). Over amorphous materials of all sorts, they were 1% high and 2% for 50 bond lengths, and 1% high and 13% for 53 coordination numbers. Between like materials the Tauc gap did no better than predicting no change. There were too few cases to judge dielectric constant κ. No formation energy or thermal conductivity was compared.", "properties": {"density": {"bar": "met", "least_change_taken_as_resolved": "10%"}, "Young's modulus": {"bar": "missed, with an error in a change of 20%, against a bar of 13% and 44% for predicting no change", "least_change_taken_as_resolved": "22%"}, "refractive index": {"bar": "missed, with an error in a change of 11%, against a bar of 3.5% and 22% for predicting no change", "least_change_taken_as_resolved": "13%"}, "mean bond length": {"bar": "missed, with an error in a change of 2.7% among films, against a bar of 2% and 22% for predicting no change", "least_change_taken_as_resolved": "4%"}, "mean coordination number": {"bar": "missed, with an error in a change of 13% (15% among films), against a bar of 10% and 69% for predicting no change", "least_change_taken_as_resolved": "17%"}}, "failed": {"Tauc gap, between like materials": "an error in a change of 29%, against a bar of 9% and 24% for predicting no change"}}, "remarks": ["Tauc's line is fitted to the cells' mean r²SCAN spectrum of independent electrons, raised by that much, where α is 100,000 to 400,000 cm⁻¹."], "density_g_per_cm3": {"mean": 4.392, "standard_error": 0.012, "cells": 6}, "youngs_modulus_gpa": {"mean": 14.874, "standard_error": 0.653, "cells": 6}, "refractive_index": {"mean": 2.814, "standard_error": 0.023, "cells": 4}, "static_dielectric_constant": {"mean": 10.641, "standard_error": 0.944, "cells": 3}, "tauc_gap_ev": {"mean": 1.555, "standard_error": 0.058, "cells": 4}, "mean_coordination": {"mean": 2.317, "standard_error": 0.004, "cells": 6}, "mean_bond_length_angstrom": {"mean": 2.414, "standard_error": 0.003, "cells": 6}, "formation_energy_ev_per_atom": {"mean": -0.006, "standard_error": 0.004, "cells": 6}, "reuss_lower_bound_on_youngs_modulus_gpa": 12.949, "neighbours": {"As": {"As": {"number": 0.043, "median_distance_angstrom": 2.541}, "Se": {"number": 3.0, "median_distance_angstrom": 2.428}}, "Se": {"As": {"number": 1.348, "median_distance_angstrom": 2.428}, "Se": {"number": 0.643, "median_distance_angstrom": 2.351}}}, "spectrum": {"note": "Near and below the gap it includes the defect states that so fast a quench leaves.", "photon_energy_ev": [0.6, 1.1, 1.6, 2.1, 2.6, 3.1, 3.6, 4.1, 4.6], "epsilon_2": [1.494, 1.227, 0.797, 2.08, 5.397, 7.937, 9.41, 9.693, 9.288]}, "notes_on_the_results": {"remarks": ["Cell 2 gave no response to a field. Its gap in r²SCAN is under 0.25 eV, which is too narrow for a finite field.", "HSE06's highest filled and lowest empty levels at Γ, which may be a defect's, lie 0.64, 0.23, 1.00, 1.92 eV apart in the cells. It puts the six levels on each side of the gap 0.51 eV further apart, on average, than r²SCAN does.", "The cells' own indices are 2.864, 2.829, 2.808, 2.752, and those cells' mean density is 4.384 g/cm³."]}, "run_times": ["melt and quench on a learned NEP in LAMMPS, and an anneal on PET-MAD-S 1.6, 6 runs (97 to 103 atoms): 758 to 1,404 s each on 4 vCPUs (AMD EPYC, Intel Xeon).", "r²SCAN+rVV10 relaxation in VASP, 6 runs (97 to 103 atoms): 374 to 1,556 s each on 16 vCPUs (AMD EPYC).", "r²SCAN response to a field in VASP, 3 runs (97 to 103 atoms): 1,723 to 3,752 s each on 16 vCPUs (AMD EPYC, Intel Xeon).", "r²SCAN+rVV10 force constants in VASP, 3 runs (97 to 103 atoms): 429 to 570 s each on 16 vCPUs (Intel Xeon).", "r²SCAN+rVV10 elastic constants in VASP, 6 runs (97 to 103 atoms): 664 to 1,472 s each on 16 vCPUs (AMD EPYC, Intel Xeon).", "HSE06 levels in VASP, 4 runs (97 to 103 atoms): 183 to 264 s each on 16 vCPUs (AMD EPYC, Intel Xeon).", "r²SCAN optical spectrum in VASP, 4 runs (97 to 103 atoms): 661 to 1,340 s each on 16 vCPUs (AMD EPYC).", "r²SCAN response to a field in VASP, with no result: 77 s on 16 vCPUs (Intel Xeon)."]}